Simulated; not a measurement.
{"formula": "Sc3IrGaAl2Ge2", "space_group": "Amm2", "property": "Mössbauer parameters", "of": {"nucleus": "193Ir"}, "method": {"name": "r²SCAN", "program": "dft", "known_error": "These runs use's own PAW data, which differ from the ground state's."}, "notes": ["Spin–orbit coupling is left out, which can move the gradients at and beside Ir. In our tests it moved some heavy elements' by next to nothing, and Bi's in Bi₂Se₃ by over half."], "values": {"sites": {"Ir": {"isomer_shift_mm_per_s": 0.88, "quadrupole_splitting_mm_per_s": -0.73, "Vzz_1e21_V_per_m2": -4.38, "asymmetry": 0.68, "Vzz_axis": "along b"}}}, "structure": {"cell": {"a": 4.07, "b": 11.498, "c": 6.682}, "sites": [["Sc", "2a", 0, 0, 0], ["Sc", "4d", 0, 0.2062, 0.3778], ["Ir", "2a", 0, 0, 0.5916], ["Ga", "2b", 0.5, 0, 0.3452], ["Al", "4e", 0.5, 0.1172, 0.7041], ["Ge", "4e", 0.5, 0.1681, 0.0842]], "relaxed_in": "r²SCAN", "starting_structure": "a calculated one from the Open Quantum Materials Database"}, "ground_state": {"method": "r²SCAN", "program": "dft", "energy_above_hull_meV_per_atom": 0, "magnetic_order": "none"}, "notes_on_the_results": {"notes": ["The parameters are for atoms at rest. Velocities are for the γ ray of 73 keV. The splitting has the sign of eQVzz, for the ground level's tabulated quadrupole moment Q of +751 mb (Stone, IAEA, INDC(NDS)-0833, 2021).", "By Löwdin's projections in the DFT code, Ir's d orbitals hold 8.13 electrons, and dxy + dx²−y² − (dxz + dyz)/2 − dz² is −0.08, with z along the axis of Vzz. These counts move charge from anions to cations, so they compare only between sites with like neighbours, and to about 0.03 electron. A positive imbalance makes Vzz more positive, but uneven p orbitals, which aren't counted, often outweigh it.", "The isomer shift is against Ir metal, from the density at the nucleus by a straight line that is fitted to the measured shifts of 7 sites. So few sites make the known error itself unsure, and five of them are complex ions, which we calculated in salts of our own choice."]}, "run_times": {"this_property": ["r²SCAN single point with electric field gradients (9 atoms, 2,496 k-points): 3.6 min on 4 vCPUs (Intel Xeon).", "r²SCAN single point with electric field gradients on a coarser k-mesh as a check (9 atoms, 1,152 k-points): 1.9 min on 4 vCPUs (Intel Xeon).", "r²SCAN single point (9 atoms, 540 k-points): 36 s on 4 vCPUs (AMD EPYC).", "Together these used 24 vCPU-minutes."]}}